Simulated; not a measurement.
{"formula": "C14H18N2O5Zn", "space_group": "C2/c", "property": "refractive index and optical absorption", "method": {"name": "r²SCAN+rVV10 by independent particles, moved to HSE06's gap, without excitons, local fields, phonons or spin–orbit coupling", "program": "dft", "known_error": "In our tests on 54 crystals with direct gaps over 1.2 eV, it missed the refractive index measured below the gap by 3% on average, while Abbe numbers were about a quarter too high, and absorption near the edge was often only half the measured."}, "notes": ["Local fields would lower the index and the absorption most for light polarised perpendicular to its layers. In our tests on four layered semiconductors, that index less the one within the layers was 0.2 to 0.6 too high, so a large birefringence may be half the real one, and a small one many times too small or of the wrong sign.", "The onsets share the error of HSE06's gap. In our tests on 150 semiconductors to which it gave 1 to 4 eV, HSE06 missed the measured gap by 0.3 eV on average, and was up to about 1 eV too narrow in ionic ones.", "Coordinates of k are in the reciprocal axes of the conventional cell.", "The remaining notes are on the crystal's structure and ground state.", "The gap in r²SCAN+rVV10 is typically 20 to 30% too narrow, by our tests."], "values": {"refractive_index_at_long_wavelengths": 1.74, "electronic_permittivity": 3.03, "refractive_index_at_589_nm": 1.77, "refractive_index_at_589_nm_by_polarisation": {"at 12° from c": 1.61, "along b": 1.85, "at 15° from a": 1.86}, "birefringence_at_long_wavelengths": 0.222, "birefringence_at_589_nm": 0.249, "abbe_number": 32, "onset_of_direct_absorption_at_1_per_μm_eV": 4.56, "onset_above_band_gap_eV": 1.07, "onset_of_direct_absorption_at_10_per_μm_eV": 4.94, "direct_absorption_at_589_nm_per_μm": 0, "efficiency_of_an_ideal_solar_cell_0.5_μm_thick_by_direct_absorption_percent": 0.0}, "structure": {"cell": {"a": 10.866, "b": 18.55, "c": 7.061, "beta": 117.09}, "sites": [["N", "8f", -0.0003, 0.1503, 0.0661], ["H", "8f", 0.0389, 0.3683, 0.5084], ["H", "8f", 0.0738, 0.2849, 0.8539], ["H", "8f", 0.0839, 0.0468, 0.1391], ["H", "8f", 0.0969, 0.0501, 0.4786], ["H", "8f", 0.1161, 0.2445, 0.4932], ["H", "8f", 0.1313, 0.2401, 0.1708], ["H", "8f", 0.2146, 0.1649, 0.5708], ["H", "8f", 0.2141, 0.1561, 0.2381], ["H", "8f", 0.2279, 0.4541, 0.5598], ["Zn", "4e", 0, 0.855, 0.25], ["C", "8f", 0.0031, 0.9241, 0.861], ["C", "8f", 0.0226, 0.4261, 0.5057], ["C", "8f", 0.1066, 0.4519, 0.0294], ["C", "8f", 0.1221, 0.1892, 0.4447], ["C", "8f", 0.1252, 0.1863, 0.2278], ["C", "8f", 0.1279, 0.4738, 0.5346], ["C", "8f", 0.2219, 0.4003, 0.0679], ["O", "4e", 0, 0.7462, 0.25], ["O", "8f", 0.1568, 0.0732, 0.8565], ["O", "8f", 0.1977, 0.3345, 0.0326]], "relaxed_in": "r²SCAN+rVV10", "starting_structure": "a measured one from the Crystallography Open Database"}, "ground_state": {"method": "r²SCAN+rVV10", "program": "dft", "energy_above_hull_meV_per_atom": 146, "magnetic_order": "none"}, "notes_on_the_results": {"notes": ["Every transition is moved up by 1.08 eV, which makes the least direct gap 3.49 eV, as in HSE06. That is also its band gap.", "The transition across r²SCAN+rVV10's least direct gap, at the zone-boundary point k = (0, 1, 0), is forbidden or nearly so: its Kane energy 2|p|²/m is under 0.01 eV. The first transition at that point whose mean Kane energy is 1 eV or more lies 1.50 eV higher.", "Direct absorption that is under 1 per μm, but can still matter in a thick piece, begins at the least direct gap of 3.49 eV.", "Some polarisation reaches 1 per μm at 4.10 eV, and at 5.05 eV all of them do, a spread of 0.95 eV. The first polarisation lies along b and the last nearly perpendicular to the ab plane, 90° apart. In between, the strongest absorption falls back to 0.45 per μm, at 4.54 eV.", "Up to 10 eV, the mean ε₂, smoothed by 0.1 eV, has peaks of 3.0 at 5.5 eV, 3.0 at 6.5 eV, 1.6 at 7.8 eV and 1.5 at 9.2 eV."]}, "run_times": {"this_property": ["HSE06 single point with band energies (80 atoms, 20 k-points, bands at 3 k-points): 43 s on 32 vCPUs (AMD EPYC).", "r²SCAN+rVV10 single point with independent-particle optics (80 atoms, 36 k-points, 296 bands, k·p interpolation between the k-points): 73 s on 16 vCPUs (AMD EPYC).", "r²SCAN+rVV10 single point with independent-particle optics (80 atoms, 36 k-points, 1 k-point for the optics, 99 empty bands): 47 s on 16 vCPUs (AMD EPYC).", "Together these used 55 vCPU-minutes."]}}